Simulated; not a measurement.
{"formula": "Sr2InNbO6", "space_group": "P2_1/c", "property": "Bader charges", "method": {"name": "r²SCAN, with Bader's analysis of the density", "program": "our DFT code", "known_error": "In our tests on over 100 crystals, our DFT code's and VASP's mean charges of an element differed by 0.01 e in the median, and by about 0.3 e at most, in perchlorates, where our DFT code's match a calculation with all the electrons."}, "notes": ["A Bader charge is not an oxidation state: in a salt it's usually smaller, and in an alloy it also counts how the atoms share the space.", "Our own script averages the atoms' charges, and gives any maximum of the density on a bond between two like atoms of a non-metal or metalloid to those atoms.", "The remaining notes are on the crystal's structure and ground state.", "In a wide-gap oxide of Ti, V, Nb, Ta, Mo or W, the gap in r²SCAN is typically 0 to 15% below the measured edge of absorption, by our tests."], "caution": "The crystal's structure or ground state is in some doubt; see the notes after the results.", "structure": {"cell": {"a": 5.735, "b": 5.77, "c": 9.946, "beta": 125.29}, "sites": [["Sr", "4e", 0.2435, 0.0303, 0.7496], ["In", "2a", 0, 0, 0], ["Nb", "2d", 0.5, 0, 0.5], ["O", "4e", 0.1909, 0.206, 0.4646], ["O", "4e", 0.2578, 0.7258, 0.4622], ["O", "4e", 0.3301, 0.0163, 0.2605]], "relaxed_in": "r²SCAN", "starting_structure": "a measured one from the Crystallography Open Database"}, "values": {"mean_charges_e": {"Sr": 1.63, "In": 1.98, "Nb": 2.86, "O": -1.35}, "mean_basin_volumes_Å3": {"Sr": 16.2, "In": 11.2, "Nb": 8.8, "O": 13.7}}, "ground_state": {"method": "r²SCAN", "program": "our DFT code", "energy_above_hull_meV_per_atom": 0, "magnetic_order": "none"}, "notes_on_the_results": {"notes": ["The remaining notes are on the crystal's structure and ground state.", "Learned potentials relaxed some other structures of this formula and put them higher, and DFT didn't calculate them, so one may still be lower."]}, "run_times": {"this_property": ["Our DFT code, r²SCAN single point with Bader charges (20 atoms, 150 k-points): 11 s on 16 vCPUs (AMD EPYC)."]}}